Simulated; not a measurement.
{"formula": "Ca3Al2As4", "space_group": "Pnnm", "property": "lattice thermal conductivity", "of": {"temperature_K": 600}, "method": {"name": "the phonons' Boltzmann equation with three-phonon, four-phonon and isotope scattering, and wave-like tunnelling between branches, on forces from r²SCAN", "program": "The DFT code, phono3py 4.13 and FourPhonon 1.3, with our own scripts for the force constants", "known_error": "In our test of r²SCAN near 300 K on 44 crystals that are bonded in three dimensions, it lay typically 13% above single crystals' measured values and 50% above polycrystals', and one in ten was off by a factor of 2."}, "notes": ["The crystal is taken as perfectly ordered, and any mixing of its elements on one kind of site, as in a solid solution, would usually lower the conductivity, and greatly if their masses differ widely.", "The conductivity is a mean over directions, for the perfect lattice as it is at 0 K, whether or not that survives to this temperature.", "The force constants were fitted to the forces in 78 randomly displaced supercells, with Born charges found by perturbation theory with r²SCAN.", "The strongest bonds set the cubic forces' share, which says little of a loosely held atom.", "The carriers' medians are weighted by the heat that each mode carries, and that of the free path needn't be the product of the other two. These medians follow whichever modes still carry the heat, so more scattering can raise them.", "The carriers' speed along a direction is only its part that way, and the figures that name no direction are of the mean.", "Branches are counted from the lowest at each wavevector.", "The phonons' mesh has 405 wavevectors, and a listed mode's share of the heat is that of all its equivalent wavevectors together. The modes nearest Γ also stand for the longer waves that the mesh misses, so their shares, and those of the lowest frequencies, depend on the mesh. The four-phonon rates are sampled at random, so the lifetime and share of a mode that is scattered mostly that way can be far off.", "Tunnelling between branches is in the conductivity, and is left out of the shares of the heat and of the medians.", "An element's sites are numbered in the order in which the structure lists them.", "Wavevectors q are in the reciprocal axes of the conventional cell.", "The remaining notes are on the crystal's structure and ground state.", "The gap in r²SCAN is typically 20 to 30% too narrow, by our tests."], "values": {"conductivity_W_per_m_K": 2.0, "conductivity_by_axis_W_per_m_K": {"a": 1.3, "b": 1.5, "c": 3.3}, "isotopically_pure_conductivity_W_per_m_K": 2.0, "conductivity_in_100_nm_grains_W_per_m_K": 1.7, "conductivity_by_axis_within_one_100_nm_grain_W_per_m_K": {"a": 1.0, "b": 1.3, "c": 2.7}, "frequency_below_which_heat_is_carried_in_100_nm_grains_cm-1": {"50%": 74, "90%": 179}, "percent_of_heat_by_the_lowest_three_branches_in_100_nm_grains": 40, "lattice_thermal_diffusivity_mm2_per_s": 1.2, "isochoric_heat_capacity_MJ_per_m3_K": 1.68, "heat_carriers": {"median_free_path_nm": 11, "median_speed_km_per_s": 2.5, "median_lifetime_ps": 4.5, "percent_of_heat_capacity_that_carries_half_the_heat": 1.4}, "heat_carriers_along_the_best_direction": {"median_speed_km_per_s": 2.1, "median_lifetime_ps": 4.1, "percent_of_heat_capacity_that_carries_half_the_heat": 1.2}, "heat_carriers_along_the_worst_direction": {"median_speed_km_per_s": 1.6, "median_lifetime_ps": 4.9, "percent_of_heat_capacity_that_carries_half_the_heat": 0.51}, "frequency_below_which_heat_is_carried_cm-1": {"50%": 61, "90%": 159}, "percent_of_heat_by_frequency_cm-1": {"0 to 25": 12, "25 to 50": 27, "50 to 75": 21, "75 to 100": 14, "100 to 125": 9, "125 to 150": 6, "150 to 175": 3, "175 to 200": 2, "200 to 225": 1, "225 to 250": 1, "over 250": 5}, "percent_of_heat_by_branch": {"1": 17, "2": 16, "3": 15, "4": 10, "5": 7, "6": 2, "7 to 54": 32}, "modes_that_carry_the_most_heat": [{"branch": 3, "at": "q = (0, 0, 1/15)", "equivalent_wavevectors": 2, "frequency_cm-1": 31, "speed_km_per_s": 5.7, "lifetime_ps": 34, "percent_of_heat": 4.8}, {"branch": 2, "at": "q = (1/9, 0, 0)", "equivalent_wavevectors": 2, "frequency_cm-1": 18, "speed_km_per_s": 3.2, "lifetime_ps": 64, "percent_of_heat": 3.0}, {"branch": 1, "at": "q = (0, 0, 1/15)", "equivalent_wavevectors": 2, "frequency_cm-1": 18, "speed_km_per_s": 3.3, "lifetime_ps": 61, "percent_of_heat": 2.9}, {"branch": 3, "at": "q = (1/9, 0, 1/15)", "equivalent_wavevectors": 4, "frequency_cm-1": 41, "speed_km_per_s": 5.3, "lifetime_ps": 12, "percent_of_heat": 2.6}, {"branch": 2, "at": "q = (0, 1/3, 1/15)", "equivalent_wavevectors": 4, "frequency_cm-1": 30, "speed_km_per_s": 3.2, "lifetime_ps": 19, "percent_of_heat": 1.9}, {"branch": 2, "at": "q = (1/9, 1/3, 1/15)", "equivalent_wavevectors": 8, "frequency_cm-1": 34, "speed_km_per_s": 3.0, "lifetime_ps": 12, "percent_of_heat": 1.8}, {"branch": 5, "at": "q = (1/9, 1/3, 1/15)", "equivalent_wavevectors": 8, "frequency_cm-1": 56, "speed_km_per_s": 4.2, "lifetime_ps": 5.4, "percent_of_heat": 1.6}, {"branch": 4, "at": "q = (0, 1/3, 1/15)", "equivalent_wavevectors": 4, "frequency_cm-1": 51, "speed_km_per_s": 5.3, "lifetime_ps": 5.3, "percent_of_heat": 1.4}], "heat_capacity_weighted_anharmonic_linewidth_percent_of_frequency": 2.7, "cubic_forces_at_classical_thermal_displacements_percent_of_harmonic": 26, "four_phonon_percent_of_heat_carrying_phonons_scattering": 18, "tunnelling_percent_of_conductivity": 14}, "structure": {"cell": {"a": 6.719, "b": 15.662, "c": 4.123}, "sites": [["Ca", "2a", 0, 0, 0], ["Ca", "4g", 0.2898, 0.1995, 0], ["Al", "4g", 0.1247, 0.4177, 0], ["As", "4g", 0.2387, 0.5679, 0], ["As", "4g", 0.2556, 0.8376, 0]], "relaxed_in": "r²SCAN", "starting_structure": "a calculated one from the Alexandria database"}, "ground_state": {"method": "r²SCAN", "program": "dft", "energy_above_hull_meV_per_atom": 0, "magnetic_order": "none"}, "notes_on_the_results": {"notes": ["The conductivity would be 24% higher without four-phonon scattering, and 2% lower in the relaxation-time approximation.", "Our own correction for the longest sound waves, which phono3py's mesh samples poorly, gives 10% of the conductivity.", "The grains' walls are taken to scatter every phonon. The conductivity in grains includes 0.28 W/(m K) of tunnelling, which was calculated again with the walls' scattering added to the modes' widths. The values by axis within one grain include tunnelling.", "Tunnelling isn't calculated again for the mean values without four-phonon scattering and with one isotope of each element, but is held at 0.28 W/(m K).", "By the fitted force constants, the lowest optical mode at Γ is 46 cm⁻¹, moving the atoms mostly along a, with 74% of its kinetic energy on As (41% on As1 and 33% on As2), 14% on Al and 13% on Ca (11% on Ca1); and the lowest mode of the waves that double the cell, at q = (0, 1/2, 0), is 29 cm⁻¹, moving the atoms mostly along a, with 65% of its kinetic energy on As (33% on As1 and 32% on As2), 23% on Ca (14% on Ca2) and 12% on Al. Under 40 cm⁻¹ the fit can be off by tens of cm⁻¹, and can hide a weak instability. A mode can be low because its atoms are heavy, so these shares needn't show which atom is held most loosely.", "A separate calculation of its harmonic spectrum, by frozen waves, found no imaginary mode at its own wavevectors."]}, "run_times": {"this_property": ["Drawing of randomly displaced supercells: 1 s on 4 vCPUs (AMD EPYC).", "r²SCAN single point, 82 runs: from 6 s (54 atoms, 4 k-points) to 63 s (90 atoms, 12 k-points) on 16 vCPUs (AMD EPYC), summing to 25 min.", "r²SCAN DFPT permittivity and Born charges with their ground state (18 atoms, 48 k-points, 416-point k-mesh for the density and further k-points of its own for the field's response): 3.2 min on 16 vCPUs (AMD EPYC).", "phono3py and FourPhonon, phonon Boltzmann transport with three-phonon scattering and randomly sampled four-phonon processes, after a fit of force constants to given forces (18 atoms, 405 three-phonon q-points): 4.5 min on 16 vCPUs (AMD EPYC).", "Together these used 8.8 vCPU-hours."]}}